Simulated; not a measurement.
{"series": "Si*, on the clean faces of conductors", "what_changes": "the face", "about": "These values are gathered from the members' own records, and the series may have further members that aren't given here. A pair of members is compared in the methods that have both. The methods disagree on it if two put it in opposite orders, each by more than any stated margin, and it's otherwise too close to tell if one is within that margin. Signs are counted likewise. A percentage is null where the mean size is within the margin. Agreement between methods doesn't show that they're right.", "quantities": [{"quantity": "the energy of SiH4(g) → Si* + 2 H2(g), in eV", "methods_and_checks": ["Plane-wave PAW DFT. rev-vdW-DF2 made the structures and vibrations, from starts that learned potentials proposed, and r²SCAN+rVV10, optB88-vdW and RPBE are single points on those structures. optB88-vdW is close kin to rev-vdW-DF2, so their agreement shows little, and RPBE has no dispersion, so it binds large fragments too weakly. A star marks what is adsorbed. Each fragment is alone in its cell on a clean face, where a film that grows is crowded and rough. Energies are electronic, with no zero-point energy unless they say so. Against 9 binding energies of H, O and small molecules on Ru, Rh and Ir, derived from measurements, the mean absolute error was 0.33 eV (29% of the mean size) in rev-vdW-DF2, 0.49 (43%) in r²SCAN+rVV10, 0.33 (29%) in optB88-vdW and 0.29 (25%) in RPBE. In rev-vdW-DF2, all of them were too strong. RPBE's error is mostly that of NH₃ and two alkanes, which it binds too weakly or not at all. In rev-vdW-DF2, 7 differences between them of over 0.2 eV (0.61 on average) were 25% off, and 100% had the right sign. So rev-vdW-DF2 missed our pass mark (0.2 eV and 25%, with differences under 50% off and 85% right in sign). Trends between faces are barely tested. No measured case had a halogen, a precursor or a large ligand, or was on Mo or a compound. No measured case had B, Si, P, a bare cluster or a C–C scission, and the error in an energy of formation grows with each atom."], "members": [{"member": "Al₃Sc(111)", "rev-vdW-DF2": -0.38, "r²SCAN+rVV10": -0.48, "optB88-vdW": -0.32, "RPBE": -0.19}, {"member": "Al₃Ta(110)", "rev-vdW-DF2": 0.38, "r²SCAN+rVV10": 0.48, "optB88-vdW": 0.5, "RPBE": 0.52}, {"member": "Al₃Ti(110)", "rev-vdW-DF2": -0.25, "r²SCAN+rVV10": -0.2, "optB88-vdW": -0.13, "RPBE": -0.1}, {"member": "C49-TiSi₂(021)", "rev-vdW-DF2": -0.23, "r²SCAN+rVV10": -0.2, "optB88-vdW": -0.13, "RPBE": 0.0}, {"member": "C54-TiSi₂(111)", "note": "It moves an atom of the slab by 0.77 Å, so it doesn't simply lie on the face as that was cut.", "rev-vdW-DF2": 0.04, "r²SCAN+rVV10": 0.12, "optB88-vdW": 0.15, "RPBE": 0.25}, {"member": "C54-TiSi₂(131)", "rev-vdW-DF2": -0.83, "r²SCAN+rVV10": -0.8, "optB88-vdW": -0.71, "RPBE": -0.61}, {"member": "Co(0001)", "rev-vdW-DF2": -0.6, "r²SCAN+rVV10": -0.19, "optB88-vdW": -0.5, "RPBE": -0.11}, {"member": "CoAl(110)", "rev-vdW-DF2": -0.76, "r²SCAN+rVV10": -0.76, "optB88-vdW": -0.63, "RPBE": -0.45}, {"member": "CoSi(100)", "rev-vdW-DF2": -0.31, "r²SCAN+rVV10": -0.26, "optB88-vdW": -0.15, "RPBE": -0.05}, {"member": "CoSi₂(110)", "rev-vdW-DF2": -0.22, "r²SCAN+rVV10": -0.26, "optB88-vdW": -0.13, "RPBE": -0.07}, {"member": "CoSi₂(111)", "rev-vdW-DF2": -0.27, "r²SCAN+rVV10": -0.31, "optB88-vdW": -0.08, "RPBE": -0.16}, {"member": "CsCl-type RuSi(110)", "rev-vdW-DF2": -0.08, "r²SCAN+rVV10": 0.08, "optB88-vdW": 0.05, "RPBE": 0.26}, {"member": "Cu(111)", "rev-vdW-DF2": 0.33, "r²SCAN+rVV10": 0.35, "optB88-vdW": 0.42, "RPBE": 0.68}, {"member": "HfSi(210)", "rev-vdW-DF2": -0.09, "r²SCAN+rVV10": 0.0, "optB88-vdW": 0.05, "RPBE": 0.17}, {"member": "Ir(100)", "rev-vdW-DF2": -2.47, "r²SCAN+rVV10": -2.67, "optB88-vdW": -2.31, "RPBE": -2.11}, {"member": "Ir(111)", "rev-vdW-DF2": -1.61, "r²SCAN+rVV10": -1.7, "optB88-vdW": -1.48, "RPBE": -1.2}, {"member": "Ir(211)", "rev-vdW-DF2": -2.46, "r²SCAN+rVV10": -2.67, "optB88-vdW": -2.25, "RPBE": -2.07}, {"member": "IrAl(110)", "rev-vdW-DF2": -0.89, "r²SCAN+rVV10": -0.92, "optB88-vdW": -0.75, "RPBE": -0.62}, {"member": "IrSi(011)", "rev-vdW-DF2": -0.73, "r²SCAN+rVV10": -0.67, "optB88-vdW": -0.59, "RPBE": -0.52}, {"member": "MnP-type RhSi(011)", "rev-vdW-DF2": -0.57, "r²SCAN+rVV10": -0.46, "optB88-vdW": -0.47, "RPBE": -0.36}, {"member": "Mo(110)", "rev-vdW-DF2": -1.16, "r²SCAN+rVV10": -1.19, "optB88-vdW": -1.05, "RPBE": -0.89}, {"member": "Mo(111)", "rev-vdW-DF2": -1.89, "r²SCAN+rVV10": -2.07, "optB88-vdW": -1.71, "RPBE": -1.67}, {"member": "Mo(321)", "rev-vdW-DF2": -1.8, "r²SCAN+rVV10": -1.89, "optB88-vdW": -1.64, "RPBE": -1.51}, {"member": "Mo₃Si(110)", "rev-vdW-DF2": -0.57, "r²SCAN+rVV10": -0.52, "optB88-vdW": -0.39, "RPBE": -0.3}, {"member": "Mo₅Si₃(110)", "rev-vdW-DF2": -0.01, "r²SCAN+rVV10": 0.06, "optB88-vdW": 0.14, "RPBE": 0.18}, {"member": "NbSi₂(10-12)", "rev-vdW-DF2": -0.33, "r²SCAN+rVV10": -0.24, "optB88-vdW": -0.25, "RPBE": -0.14}, {"member": "Ni(111)", "rev-vdW-DF2": -0.85, "r²SCAN+rVV10": -0.66, "optB88-vdW": -0.77, "RPBE": -0.43}, {"member": "NiAl(110)", "rev-vdW-DF2": 0.02, "r²SCAN+rVV10": 0.06, "optB88-vdW": 0.13, "RPBE": 0.29}, {"member": "NiSi(010)", "rev-vdW-DF2": -0.5, "r²SCAN+rVV10": -0.5, "optB88-vdW": -0.34, "RPBE": -0.27}, {"member": "NiSi(111)", "rev-vdW-DF2": -0.69, "r²SCAN+rVV10": -0.79, "optB88-vdW": -0.52, "RPBE": -0.48}, {"member": "NiSi₂(111)", "rev-vdW-DF2": -0.13, "r²SCAN+rVV10": 0.02, "optB88-vdW": -0.09, "RPBE": 0.02}, {"member": "Pt(111)", "rev-vdW-DF2": -1.85, "r²SCAN+rVV10": -1.94, "optB88-vdW": -1.75, "RPBE": -1.42}, {"member": "PtSi(011)", "rev-vdW-DF2": 0.04, "r²SCAN+rVV10": 0.05, "optB88-vdW": 0.16, "RPBE": 0.24}, {"member": "Rh(100)", "rev-vdW-DF2": -2.27, "r²SCAN+rVV10": -2.42, "optB88-vdW": -2.12, "RPBE": -1.85}, {"member": "Rh(111)", "rev-vdW-DF2": -1.49, "r²SCAN+rVV10": -1.54, "optB88-vdW": -1.37, "RPBE": -1.06}, {"member": "Rh(211)", "rev-vdW-DF2": -2.47, "r²SCAN+rVV10": -2.62, "optB88-vdW": -2.29, "RPBE": -2.06}, {"member": "RhAl(110)", "rev-vdW-DF2": -0.46, "r²SCAN+rVV10": -0.41, "optB88-vdW": -0.34, "RPBE": -0.15}, {"member": "Ru(0001)", "rev-vdW-DF2": -1.25, "r²SCAN+rVV10": -1.3, "optB88-vdW": -1.13, "RPBE": -0.85}, {"member": "Ru(10-11)", "rev-vdW-DF2": -2.08, "r²SCAN+rVV10": -2.22, "optB88-vdW": -1.9, "RPBE": -1.67}, {"member": "Ru(10-15)", "rev-vdW-DF2": -2.31, "r²SCAN+rVV10": -2.45, "optB88-vdW": -2.13, "RPBE": -1.95}, {"member": "RuAl(100)", "rev-vdW-DF2": 0.03, "r²SCAN+rVV10": 0.21, "optB88-vdW": 0.1, "RPBE": 0.08}, {"member": "TaSi₂(10-12)", "rev-vdW-DF2": -0.34, "r²SCAN+rVV10": -0.26, "optB88-vdW": -0.26, "RPBE": -0.15}, {"member": "TiSi(210)", "rev-vdW-DF2": 0.0, "r²SCAN+rVV10": 0.13, "optB88-vdW": 0.14, "RPBE": 0.26}, {"member": "Ti₅Si₃(0001)", "note": "It has no spin in r²SCAN+rVV10, which would make the slab a stronger magnet. Its energy includes rev-vdW-DF2's change with spin less the clean slab's, of -0.01 eV. It had the program's warning on its electronic state: unconfirmed state.", "rev-vdW-DF2": -0.47, "r²SCAN+rVV10": -0.38, "optB88-vdW": -0.36, "RPBE": -0.1}, {"member": "W(110)", "rev-vdW-DF2": -1.29, "r²SCAN+rVV10": -1.42, "optB88-vdW": -1.15, "RPBE": -1.03}, {"member": "ZrSi₂(021)", "rev-vdW-DF2": -0.44, "r²SCAN+rVV10": -0.41, "optB88-vdW": -0.34, "RPBE": -0.23}, {"member": "hexagonal MoSi₂(10-11)", "rev-vdW-DF2": -0.61, "r²SCAN+rVV10": -0.62, "optB88-vdW": -0.45, "RPBE": -0.4}, {"member": "tetragonal MoSi₂(110)", "rev-vdW-DF2": -0.54, "r²SCAN+rVV10": -0.49, "optB88-vdW": -0.44, "RPBE": -0.25}, {"member": "tetragonal MoSi₂(112)", "rev-vdW-DF2": -0.19, "r²SCAN+rVV10": -0.07, "optB88-vdW": -0.02, "RPBE": 0.02}, {"member": "tetragonal WSi₂(112)", "rev-vdW-DF2": -0.16, "r²SCAN+rVV10": -0.06, "optB88-vdW": 0.01, "RPBE": 0.05}, {"member": "γ-TiAl(110)", "rev-vdW-DF2": -0.22, "r²SCAN+rVV10": -0.16, "optB88-vdW": -0.11, "RPBE": -0.01}, {"member": "δ-Ni₂Si(100)", "note": "It moves an atom of the slab by 0.76 Å, so it doesn't simply lie on the face as that was cut.", "rev-vdW-DF2": -0.67, "r²SCAN+rVV10": -0.56, "optB88-vdW": -0.53, "RPBE": -0.51}, {"member": "η₂-CuAl(001)", "rev-vdW-DF2": -0.44, "r²SCAN+rVV10": -0.29, "optB88-vdW": -0.4, "RPBE": -0.25}, {"member": "θ-CuAl₂(001)", "rev-vdW-DF2": -0.45, "r²SCAN+rVV10": -0.39, "optB88-vdW": -0.36, "RPBE": -0.34}, {"member": "θ-CuAl₂(101)", "rev-vdW-DF2": -0.05, "r²SCAN+rVV10": -0.05, "optB88-vdW": 0.11, "RPBE": 0.11}], "agreement": {"margin": 0.05, "all methods but RPBE": {"on_each_member's_sign": {"agree": 43, "disagree": 1, "too_close_to_tell": 11}, "on_each_pair's_order": {"agree": 1313, "disagree": 33, "too_close_to_tell": 139}}, "all methods": {"on_each_member's_sign": {"agree": 40, "disagree": 2, "too_close_to_tell": 13}, "on_each_pair's_order": {"agree": 1288, "disagree": 52, "too_close_to_tell": 145}}, "r²SCAN+rVV10 against rev-vdW-DF2": {"on_each_member's_sign": {"agree": 45, "disagree": 1, "too_close_to_tell": 9}, "on_each_pair's_order": {"agree": 1344, "disagree": 22, "too_close_to_tell": 119}, "mean_difference": 0.0178, "mean_absolute_difference_as_percent_of_the_mean_size": 12.1, "mean_absolute_difference_in_changes_between_members_as_percent_of_their_mean_size": 15.2}, "optB88-vdW against rev-vdW-DF2": {"on_each_member's_sign": {"agree": 44, "disagree": 0, "too_close_to_tell": 11}, "on_each_pair's_order": {"agree": 1369, "disagree": 2, "too_close_to_tell": 114}, "mean_difference": 0.127, "mean_absolute_difference_as_percent_of_the_mean_size": 16.9, "mean_absolute_difference_in_changes_between_members_as_percent_of_their_mean_size": 5.2}, "RPBE against rev-vdW-DF2": {"on_each_member's_sign": {"agree": 40, "disagree": 2, "too_close_to_tell": 13}, "on_each_pair's_order": {"agree": 1336, "disagree": 15, "too_close_to_tell": 134}, "mean_difference": 0.262, "mean_absolute_difference_as_percent_of_the_mean_size": 34.7, "mean_absolute_difference_in_changes_between_members_as_percent_of_their_mean_size": 13.5}}}]}